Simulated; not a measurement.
{"formula": "La2Ru3Si5", "space_group": "Ibam", "property": "electric field gradients and quadrupole couplings", "method": {"name": "r²SCAN", "program": "dft", "known_error": "In our tests on 74 crystals, 83 quadrupole couplings of various elements lay typically 10% from the measured ones, and within 25% four times in five, though small ones can be far off."}, "notes": ["The gradients are for atoms at rest. Vzz is the tensor's principal value of largest size. A coupling is the size of eQVzz/h, for the isotope's tabulated quadrupole moment Q (Stone, IAEA, INDC(NDS)-0833, 2021). A site's number counts its element's sites in the structure's order."], "caution": "Some of these results are doubtful; see the notes after them.", "values": {"sites": {"La": {"Vzz_1e21_V_per_m2": 3.7, "asymmetry": 0.87, "Vzz_axis": "towards a neighbouring Si", "isotope": "139La", "quadrupole_coupling_size_MHz": 18.5, "highest_NQR_line_MHz": 3.63}, "Ru1": {"Vzz_1e21_V_per_m2": 7.29, "asymmetry": 0.6, "isotope": "101Ru", "quadrupole_coupling_size_MHz": 81.1, "highest_NQR_line_MHz": 22.9}, "Ru2": {"Vzz_1e21_V_per_m2": -4.06, "asymmetry": 0.8, "isotope": "101Ru", "quadrupole_coupling_size_MHz": 45.2, "highest_NQR_line_MHz": 12.3}, "Si1": {"Vzz_1e21_V_per_m2": -4.95, "asymmetry": 0.72}, "Si2": {"Vzz_1e21_V_per_m2": 3.79, "asymmetry": 0.38}, "Si3": {"Vzz_1e21_V_per_m2": -4.27, "asymmetry": 0.44}}}, "structure": {"cell": {"a": 9.852, "b": 12.274, "c": 5.763}, "sites": [["La", "8j", 0.2316, 0.3666, 0], ["Ru", "4a", 0, 0, 0.25], ["Ru", "8j", 0.0951, 0.6442, 0], ["Si", "4b", 0.5, 0, 0.25], ["Si", "8g", 0, 0.2115, 0.25], ["Si", "8j", 0.1598, 0.0982, 0]], "relaxed_in": "r²SCAN", "starting_structure": "a guess, made by putting other elements into another crystal's structure, and relaxing or resizing it with learned potentials"}, "ground_state": {"method": "r²SCAN", "program": "dft", "energy_above_hull_meV_per_atom": 39, "magnetic_order": "none"}, "notes_on_the_results": {"notes": ["At Ru1, Ru2, Si1, Si2 and Si3, a coarser mesh of k-points may change the gradient by up to a quarter, or by 0.04 × 10²¹ V/m² where it is small.", "Where the asymmetry is near 1, Vzz's sign and axis say little.", "The remaining notes are on the crystal's structure and ground state.", "The crystal lies 39 meV per atom above another structure of this formula, one built by analogy with a form of Sm₂Ru₃Si₅, in space group P4/mnc."]}, "run_times": {"this_property": ["r²SCAN single point with electric field gradients, 2 runs (20 atoms): 13 s (288 k-points) and 25 s (576 k-points) on 16 vCPUs (AMD EPYC)."]}}